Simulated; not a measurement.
{"formula": "Hg2CdSeS2", "space_group": "Cmc2_1", "property": "lattice thermal conductivity", "of": {"temperature_K": 600}, "method": {"name": "the phonons' Boltzmann equation with three-phonon, four-phonon and isotope scattering, and wave-like tunnelling between branches, on forces from r²SCAN+rVV10", "program": "The DFT code, phono3py 4.13 and FourPhonon 1.3, with our own scripts for the force constants", "known_error": "In our tests near 300 K, some in PBEsol, crystals that were too anharmonic for this method or had imaginary modes came out at 0.3 to 4 times the measured value."}, "notes": ["Hg and Cd are ordered here on sites with like surroundings, over which a real sample may mix them at random. The conductivity is the ordered model's. Scattering by disorder is left out, so the disordered alloy's may be several times lower, above all where it mixes unlike masses.", "Wavevectors q are in the reciprocal axes of the conventional cell.", "The values leave out spin–orbit coupling."], "caution": "Some of these results are doubtful; see the notes after them.", "structure": {"cell": {"a": 12.642, "b": 7.3, "c": 6.891}, "sites": [["Hg", "8b", 0.1714, 0.1621, 0], ["Cd", "4a", 0, 0.3235, 0.4831], ["Se", "4a", 0, 0.3321, 0.8667], ["S", "8b", 0.1674, 0.1657, 0.371]], "relaxed_in": "r²SCAN+rVV10", "starting_structure": "a calculated one from the Alexandria database"}, "values": {"conductivity_W_per_m_K": null}, "ground_state": {"method": "r²SCAN+rVV10", "program": "dft", "energy_above_hull_meV_per_atom": 43, "magnetic_order": "none"}, "notes_on_the_results": {"notes": ["The conductivity isn't settled, since in displacements as large as thermal motion's at 600 K the cubic forces are 37.8% of the harmonic ones, and we trust force constants of the lattice at rest only up to 30%. The fitted force constants give no imaginary phonon.", "Its phonons' widths are on average 25.5% of their frequencies, counting none as over 100%, where we trust this perturbation theory only up to 8%. Without four-phonon scattering, whose calculated rates are unsure once they are so high, the mean width would be 7.4%. The solution itself came to 0.29 W/(m K), as a mean over directions. That and the figures below may be far off, and count as no values. In our tests, crystals that were too anharmonic mostly came out at 0.4 to 0.9 times their measured conductivities, but CuI at 4 times. The force constants were fitted to the forces in 118 randomly displaced supercells, without the long-range forces of Born charges, for which the crystal's gap in r²SCAN+rVV10 is too narrow.", "By direction, the solution came to 0.29 W/(m K) along a, 0.28 along b and 0.31 along c.", "The heat capacity is 1.54 MJ/(m³ K). In displacements as large as classical thermal motion's, the cubic forces are 38% of the harmonic ones. The strongest bonds set that figure, which says little of a loosely held atom. Over all the modes, most of which carry little heat, the phonons' widths are on average 25.5% of their frequencies, and would be 7.4% without four-phonon scattering. Four-phonon collisions make 53% of the scattering of those that carry the heat.", "Half of the heat is carried by phonons below 35 cm⁻¹, and nine tenths below 97, in a spectrum that reaches 285 and whose widest gap runs from 110 to 154. Half is carried by free paths of over 1.8 nm, in modes that hold 1.0% of the heat capacity. Half is carried by phonons that are faster than 1.2 km/s, and half by those that live longer than 0.87 ps. These medians follow whichever modes still carry the heat, so more scattering can raise them.", "By frequency, in steps of 20 cm⁻¹ from zero, the shares of the heat are 42, 10, 10, 20, 10, 3, 0, 0 and 1%, with 5% above 180. By branch, counted from the lowest at each wavevector, the first 6 carry 21, 20, 3, 2, 2 and 1%, and the other 30 together 53%.", "These are the 8 modes with the largest shares of the heat on this mesh of 810 wavevectors, each with its number of equivalent wavevectors, its frequency, speed and lifetime, and their joint share: branch 1 at q = (1/5, 0, 1/9), ×4, 9 cm⁻¹, 1.2 km/s, 22 ps, 3.0%; branch 2 at q = (1/5, 0, 0), ×2, 7 cm⁻¹, 1.4 km/s, 28 ps, 2.7%; branch 2 at q = (0, 1/9, 1/9), ×4, 11 cm⁻¹, 1.5 km/s, 14 ps, 2.7%; branch 2 at q = (1/5, 1/9, 0), ×4, 9 cm⁻¹, 1.2 km/s, 19 ps, 2.4%; branch 2 at q = (0, 0, 1/9), ×2, 7 cm⁻¹, 1.2 km/s, 27 ps, 2.2%; branch 1 at q = (1/5, 1/9, 1/9), ×8, 11 cm⁻¹, 1.1 km/s, 10 ps, 2.1%; branch 1 at q = (1/5, 0, 0), ×2, 7 cm⁻¹, 1.2 km/s, 27 ps, 2.0%; branch 2 at q = (1/5, 0, 1/9), ×4, 12 cm⁻¹, 1.4 km/s, 10 ps, 1.9%. The modes nearest Γ also stand for the longer waves that the mesh misses, so their shares, and those of the lowest frequencies, depend on the mesh. The four-phonon rates are sampled at random, so the lifetime and share of a mode that is scattered mostly that way can be far off.", "It would be 117% higher without four-phonon scattering, the same with one isotope of each element, and the same by relaxation times, which treat every collision as resisting the flow. The rise without four-phonon scattering is more than those collisions' share suggests, partly since it rests on modes with little other scattering, which are sampled coarsely. Tunnelling between modes gives 61% of it, or 0.18 W/(m K), which is left out of the shares of the heat above. Our own correction for the longest sound waves, which phono3py's mesh samples poorly, gives 5% of the conductivity. In grains of 100 nm, whose walls scatter every phonon, it is 0.28 W/(m K), or 97% as much. Of the heat in those grains, tunnelling aside, half is carried below 44 cm⁻¹ and nine tenths below 99, and the lowest three branches carry 39%. With the bulk crystal's tunnelling, the conductivity within such a grain is 0.27 W/(m K) along a, 0.27 along b and 0.30 along c. Tunnelling isn't calculated again for the mean values without four-phonon scattering, with one isotope of each element and in grains, but is held at 0.18 W/(m K).", "By the fitted force constants, the lowest optical mode at Γ is 20 cm⁻¹, moving the atoms mostly along b, with 83% of its kinetic energy on Hg; and the lowest mode of the waves that double the cell, at q = (0, 0, 1/2), is 15 cm⁻¹, with 90% of its kinetic energy on Hg. Under 40 cm⁻¹ the fit can be off by tens of cm⁻¹, and can hide a weak instability.", "At 600 K its phonons are strongly damped. Heat then also shifts their frequencies, which is left out, and can change the value by a third or more.", "A separate calculation of its harmonic spectrum, by frozen waves, found no imaginary mode at its own wavevectors.", "The remaining notes are on the crystal's structure and ground state.", "In r²SCAN+rVV10, a gap as narrow as this crystal's is often half the real one, or less."]}, "run_times": {"this_property": ["Drawing of randomly displaced supercells: 1 s on 4 vCPUs (AMD EPYC).", "r²SCAN+rVV10 single point, 122 runs: from 20 s (36 atoms, 16 k-points) to 1.8 min (60 atoms, 18 k-points) on 16 vCPUs (AMD EPYC), summing to 93 min.", "phono3py and FourPhonon, phonon Boltzmann transport with three-phonon scattering and randomly sampled four-phonon processes, after a fit of force constants to given forces (12 atoms, 810 three-phonon q-points): 4.5 min on 16 vCPUs (AMD EPYC).", "Together these used 26 vCPU-hours."]}}